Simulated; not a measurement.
{"formula": "Co6OF11", "space_group": "Amm2", "property": "effective masses", "method": {"name": "r²SCAN+U without spin–orbit coupling or phonons, as the bare bands' conductivity masses, averaged over each edge's carriers at 300 K", "program": "The DFT code and BoltzTraP2 26.3.1"}, "notes": ["A carrier's mass is the harmonic mean over directions.", "The distance to the next band is the least at one k-point, among the states within 0.1 eV of the edge.", "A density-of-states mass is that of one band with both spins which would hold as many carriers.", "The moments are held in their order, which a real crystal may have lost at 300 K. Another order, even of nearly the same energy, can halve or double a heavy mass.", "Values are capped at 50 mₑ. A heavier mass is only rough, and the interpolation's noise can make it far too light.", "The calculated cell is nearly 3 copies of a smaller one. That folds the bands, so the next band can be the same one, brought from another wavevector.", "These masses can depend strongly on the U, and with the same U two codes differed by a quarter in one of our tests. Real carriers in such a crystal may hop as small polarons, which are left out.", "The remaining notes are on the crystal's structure and ground state.", "In our tests on five chlorides and bromides, the gap in r²SCAN with a U was up to 1.5 eV too narrow. We have tested no fluoride, whose gap may be several eV too narrow.", "r²SCAN+U can choose the wrong magnetic order, or give one to a crystal that really has none."], "caution": "Some of these results are doubtful; see the notes after them.", "values": {"electron_mass_mₑ": 16, "electron_masses_by_direction_mₑ": {"along a": 5.3, "along b": "over 50", "along c": "over 50"}, "electron_density_of_states_mass_mₑ": 9.6, "effective_density_of_conduction_states_at_300_K_per_cm3": 7.5e+20, "distance_to_the_next_conduction_band_of_its_spin_eV": 0.56, "distance_to_the_conduction_bottom_of_the_other_spin_eV": 2.34, "hole_mass_mₑ": 8.2, "hole_masses_by_direction_mₑ": {"along a": 2.8, "along b": "over 50", "along c": "over 50"}, "hole_density_of_states_mass_mₑ": 6.9, "effective_density_of_valence_states_at_300_K_per_cm3": 4.5e+20, "distance_to_the_next_valence_band_of_its_spin_eV": 0.17, "distance_to_the_valence_top_of_the_other_spin_eV": 0.26}, "structure": {"cell": {"a": 3.162, "b": 6.656, "c": 19.608}, "sites": [["Co", "2a", 0, 0, 0], ["Co", "2a", 0, 0, 0.3223], ["Co", "2a", 0, 0, 0.6607], ["Co", "2b", 0.5, 0, 0.151], ["Co", "2b", 0.5, 0, 0.491], ["Co", "2b", 0.5, 0, 0.8297], ["O", "2a", 0, 0, 0.0882], ["F", "2a", 0, 0, 0.2206], ["F", "2a", 0, 0, 0.4255], ["F", "2a", 0, 0, 0.5569], ["F", "2a", 0, 0, 0.764], ["F", "2a", 0, 0, 0.8979], ["F", "4e", 0.5, 0.195, 0.6601], ["F", "4e", 0.5, 0.1944, 0.9885], ["F", "4e", 0.5, 0.1973, 0.3258]], "relaxed_in": "r²SCAN+U (U = 2.3 eV on Co)", "starting_structure": "a calculated one from the Materials Project"}, "ground_state": {"method": "r²SCAN+U", "program": "dft", "energy_above_hull_meV_per_atom": 23, "magnetic_order": "ferrimagnetic"}, "notes_on_the_results": {"notes": ["Electrons: 5.27 mₑ along a, 980 along b and 15000 along c, with a harmonic mean of 15.7. Their density-of-states mass, that of one band with both spins which would hold as many carriers as all their valleys do, is 9.65 mₑ. At the edge's own wavevector, the next band of its spin lies 0.70 eV higher. Among the states within 0.1 eV of the edge, that vertical distance falls to about 0.56 eV. The other spin's edge lies about 2.34 eV higher.", "Holes: 2.76 mₑ along a, 410 along b and 1200 along c, with a harmonic mean of 8.20. Their density-of-states mass, that of one band with both spins which would hold as many carriers as all their valleys do, is 6.88 mₑ. At the edge's own wavevector, the next band of its spin lies 0.36 eV lower. Among the states within 0.1 eV of the edge, that vertical distance falls to about 0.17 eV. The other spin's edge lies about 0.26 eV lower.", "The gap of these bands, 1.04 eV, is well under HSE06's, 2.16, but HSE06 can overstate the gaps of such compounds, so either may be the nearer."], "on_the_method": {"known_error": "We have no test on magnets or on bands as narrow as its electrons' and holes', whose masses depend strongly on the functional and the U, and whose real carriers often hop as small polarons."}}, "run_times": {"this_property": ["r²SCAN+U single point with band energies, 4 runs (18 atoms, 192 k-points, spin-polarised): from 36 s (bands at 65 k-points) to 2.0 min (bands at 320 k-points) on 16 vCPUs, summing to 4.4 min.", "BoltzTraP2, band interpolation and Boltzmann transport (18 atoms, 10 bands, 115 irreducible k-points): 4 s on 4 vCPUs (AMD EPYC).", "Together these used 71 vCPU-minutes."]}}